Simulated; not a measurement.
{"formula": "CsBaPSe4", "space_group": "P2_1/m", "property": "spin–orbit splittings at the band edges", "method": {"name": "r²SCAN with spin–orbit coupling", "program": "dft", "known_error": "In our tests on 11 semiconductors with no atom heavier than tellurium, r²SCAN's split-off energies were typically 5% under the measured ones (in Carrier and Wei, arXiv:cond-mat/0403409), while its gaps are usually too narrow, and its spin splittings have had only one test against measurement (Sakano et al., arXiv:1205.3005)."}, "notes": ["The bands, and so the gap, were made self-consistent with spin–orbit coupling, with no atom moved.", "The crystal has an inversion, which with time reversal keeps every level twofold, so no band's spins are split.", "Coordinates of k are in the reciprocal axes of the conventional cell.", "The remaining notes are on the crystal's structure and ground state.", "The gap in r²SCAN+rVV10 is typically 20 to 30% too narrow, by our tests."], "structure": {"cell": {"a": 6.774, "b": 7.143, "c": 10.049, "beta": 110.01}, "sites": [["Cs", "2e", 0.1753, 0.25, 0.4094], ["Ba", "2e", 0.2823, 0.25, 0.9672], ["P", "2e", 0.6651, 0.25, 0.7902], ["Se", "2e", 0.8272, 0.25, 0.0256], ["Se", "2e", 0.8845, 0.25, 0.6739], ["Se", "4f", 0.4647, -0.0011, 0.7414]], "relaxed_in": "r²SCAN+rVV10", "starting_structure": "a calculated one from the Open Quantum Materials Database"}, "values": {"r²SCAN_gap_without_the_coupling_eV": 1.76, "r²SCAN_gap_with_the_coupling_eV": 1.76, "valence_top_at": "zone-boundary point k = (0.5, 0, −0.5)", "conduction_bottom_at": "zone-boundary point k = (0.5, 0, 0)", "valence_spin_splitting_meV": 0, "valence_spin_splitting_coefficient_α_eV_Å": 0, "conduction_spin_splitting_meV": 0, "conduction_spin_splitting_coefficient_α_eV_Å": 0}, "ground_state": {"method": "r²SCAN+rVV10", "program": "dft", "energy_above_hull_meV_per_atom": 0, "magnetic_order": "none"}, "notes_on_the_results": {"notes": ["Without the coupling, neither edge is a threefold level that lies clear of the other bands, so no split-off energy is given."]}, "run_times": {"this_property": ["r²SCAN single point (14 atoms, 24 k-points): 15 s on 4 vCPUs (Intel Xeon).", "r²SCAN single point (14 atoms, 90 k-points): 13 s on 16 vCPUs (Intel Xeon).", "r²SCAN single point with band energies (14 atoms, 24 k-points, bands at 76 k-points): 15 s on 16 vCPUs (Intel Xeon).", "r²SCAN single point with band energies, 2 runs (14 atoms, 24 k-points): 20 s (bands at 10 k-points) and 26 s (bands at 21 k-points) on 4 vCPUs (Intel Xeon).", "r²SCAN+SOC single point with band energies (14 atoms, 24 k-points, with a search for the band edges over many further k-points): 28 s on 16 vCPUs (Intel Xeon).", "Together these used 19 vCPU-minutes."]}}